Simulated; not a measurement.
{"material": "amorphous SiO₂/largely crystalline HfO₂ with an oxide layer of 75% Gd and 25% In", "family": "dipole layers between amorphous silica and largely crystalline hafnia", "design": {"dopant": "Gd", "codopant": "In", "share": 25}, "added_cations_1e14_per_cm2": {"Gd": 5.44, "In": 1.81}, "method": "Learned potentials made this structure. NEP89 quenched the two films, and PET-MAD relaxed them, and then, with every mass set to 25 u, melted the middle of the stack at 5000 K, held it at 3200 K for 4.5 ps, cooled it to 1400 K in 9 ps and then to 100 K, and relaxed it. r²SCAN in VASP at 420 eV (PAW, Γ point, dipole correction) then relaxed it for up to 12 steps, towards 0.12 eV/Å. Atoms tagged 0 stayed where the potentials put them, and those tagged 2 moved as one body. A threshold shift is the vacuum step of a blank, which is the same stack with a layer of HfO₂, less this stack's. The learned potential is poor for open 4f shells, so it melted Y in place of Gd, and only the DFT relaxation tells the two apart. There Gd is trivalent, with its 4f electrons held in the core, so their levels are left out of the gap. Our DFT code has no PAW file of Eu, Gd or Yb with 4f in the core, so VASP calculated these cells. The undoped ones are our DFT code's.", "check_against_measurements": "This method missed its check: for six elements, differences between mean shifts were 0.32 V off, where 0.25 was allowed and predicting no change gives 0.44. That supports a large change's direction, and not its size. The other quantities are unchecked. Measured with Gd alone, in other stacks: about −0.35 V from a cap of unknown dose, though +0.11 V without the gate's silicon overlayer (Caraveo-Frescas et al., Applied Physics Letters, 2012). No measured shift was compared for In.", "limits": "There is no silicon channel, gate metal or fixed charge, and the layer was put at the interface by hand. The potentials have no explicit long-range electrostatics. PET-MAD's energies favour large dipoles more than r²SCAN's do, so it probably exaggerates differences between layers. The slab's free faces can set its gap. The melt's height is fixed by an assumed volume for each oxide, which the added thickness mostly repeats.", "note": "This is one small glass. Its step scatters from glass to glass by 0.6 to 1.2 V, depending on the layer, so only the mean of many is a prediction. A state's shares are of its weight inside VASP's PAW spheres, and another division would give other shares.", "zero_of_the_shifts": "The blank only adds HfO₂ to HfO₂, which should shift nothing, yet its vacuum step lies 0.26 ± 0.05 V from that of the stack with no layer, for an unknown cause. So the zero of these shifts is unsure by about that much, and those from the blank were mostly more negative than the measured ones.", "threshold_shift_of_all_cells_V": {"mean": -0.324, "standard_error": 0.075, "cells": 127, "mean_from_the_stack_with_no_layer": -0.064}, "r2SCAN": {"vacuum_step_hafnia_less_silica_eV": -1.424, "slab_gap_eV": 3.927, "highest_filled_state_shares": {"Si": 0.0, "O": 0.91, "Hf": 0.03, "Gd": 0.05, "In": 0.01}, "lowest_empty_state_shares": {"Si": 0.02, "O": 0.28, "Hf": 0.39, "Gd": 0.1, "In": 0.2}, "threshold_shift_V": -0.359, "largest_force_left_eV_per_angstrom": 0.07, "dopants": {"Gd": {"effective_coordination_number": 5.94, "oxygen_bond_angstrom": 2.331, "share_of_its_oxygens_on_Si": 0.31, "share_of_its_oxygens_on_Hf": 0.65}, "In": {"effective_coordination_number": 4.21, "oxygen_bond_angstrom": 2.108, "share_of_its_oxygens_on_Si": 0.33, "share_of_its_oxygens_on_Hf": 0.33}}, "Si_O_Si_bridges": 43, "oxygens_on_one_Si": 10, "O_O_bonds": 0}, "structure_from_the_learned_potentials": {"cell_angstrom": [10.5, 10.5, 29.0], "elements": "Si Si Si O O Si O Si O O O O O Si O Si O Si O O O Si O O Si O O O O O Si Si Si O Si Si O Si O O O O Si O Si O O O O O Si Si O O O Si Si O O O Si O O Si O O O O O O O O O O Hf O Hf Hf Hf O O Hf O O O O O O Hf Hf O Hf Hf O O Hf Hf O O Hf Hf Hf O O O Hf O Hf O Hf Hf O O O O O Hf O O Hf O O O O O O O O O O Hf O O O O O Hf O O Hf O O O Hf Gd O O O O Gd O Gd Gd O Gd O O In O O In O Gd O", "tags": "01111111100001010101110111110010001100111110011111000000000100001001011121112222112112211221212212122121211122121112112211112121121122212122222111111111111111111111", "positions_angstrom": [[6.223, 4.49, 6.414], [6.13, 4.472, 9.526], [8.323, 2.548, 10.701], [4.084, 2.628, 12.156], [0.506, 4.024, 16.511], [1.465, 5.553, 10.55], [1.09, 4.772, 9.203], [9.639, 7.212, 11.3], [8.588, 7.119, 10.059], [4.187, 0.811, 5.763], [7.568, 8.087, 5.865], [6.368, 3.982, 7.942], [7.666, 4.291, 5.666], [3.207, 9.046, 12.617], [9.73, 7.758, 7.346], [3.598, 1.181, 11.706], [4.166, 2.169, 7.958], [8.192, 1.734, 13.759], [9.373, 4.705, 7.6], [7.741, 0.15, 13.603], [4.223, 10.446, 12.676], [1.436, 0.584, 13.439], [4.89, 8.663, 6.218], [1.991, 1.094, 11.954], [10.146, 2.631, 16.436], [3.921, 7.803, 13.243], [0.792, 8.597, 19.627], [6.733, 9.034, 10.377], [3.679, 10.112, 8.057], [10.27, 10.38, 7.074], [7.271, 10.275, 9.378], [9.988, 9.17, 8.088], [6.169, 7.696, 6.674], [6.127, 0.39, 8.239], [7.034, 7.497, 9.738], [4.049, 4.172, 11.589], [9.416, 6.224, 5.317], [9.2, 7.764, 5.811], [9.58, 3.148, 9.836], [2.471, 4.697, 11.475], [1.953, 9.519, 13.56], [0.172, 8.469, 11.052], [1.529, 8.457, 10.143], [8.571, 9.499, 8.765], [10.389, 3.931, 8.613], [6.32, 6.046, 9.941], [7.838, 1.056, 10.209], [7.117, 3.581, 10.446], [2.076, 6.942, 9.983], [10.336, 0.473, 13.524], [9.216, 4.729, 5.97], [3.746, 9.859, 6.437], [6.428, 7.874, 8.298], [5.076, 3.48, 5.808], [2.205, 9.547, 5.896], [0.645, 10.102, 5.74], [0.906, 2.618, 6.071], [0.977, 9.071, 8.708], [0.717, 1.18, 5.269], [4.627, 4.155, 10.061], [3.995, 2.358, 6.337], [5.842, 6.102, 6.376], [2.51, 2.918, 5.945], [4.596, 0.791, 8.72], [4.264, 0.897, 10.269], [0.59, 2.769, 7.691], [10.373, 3.712, 5.394], [2.721, 9.12, 11.036], [10.183, 8.895, 5.045], [4.74, 5.038, 12.7], [9.025, 2.832, 17.658], [0.084, 5.878, 11.353], [9.732, 4.704, 22.132], [6.345, 0.998, 18.452], [7.957, 4.871, 18.327], [2.573, 6.184, 18.184], [0.983, 0.569, 22.425], [6.232, 8.478, 23.522], [2.728, 3.231, 23.525], [6.232, 9.951, 22.133], [8.044, 3.351, 19.917], [9.64, 1.998, 19.791], [6.231, 1.979, 21.94], [0.742, 3.308, 19.755], [7.99, 8.638, 20.292], [4.48, 1.934, 23.898], [0.982, 1.939, 23.898], [4.442, 0.858, 20.248], [6.182, 2.402, 19.895], [9.731, 3.233, 23.525], [2.733, 9.954, 22.139], [9.649, 7.402, 19.778], [6.228, 3.23, 23.524], [8.73, 8.129, 17.999], [0.982, 7.187, 23.898], [9.735, 8.482, 23.526], [4.688, 10.302, 17.77], [2.732, 1.982, 21.939], [9.644, 0.32, 18.491], [4.481, 0.567, 22.424], [4.479, 5.816, 22.418], [7.826, 9.923, 18.71], [6.235, 7.228, 21.936], [4.45, 6.582, 20.24], [7.977, 1.935, 23.896], [1.106, 10.187, 18.254], [6.34, 6.154, 18.292], [2.868, 2.142, 19.807], [7.982, 7.184, 23.891], [0.981, 5.821, 22.422], [6.339, 7.346, 19.896], [0.978, 4.381, 23.951], [9.91, 5.829, 18.356], [0.755, 1.501, 16.809], [4.491, 3.449, 19.926], [4.48, 4.376, 23.946], [1.132, 4.73, 18.455], [1.034, 6.07, 20.279], [9.738, 1.984, 21.941], [2.732, 8.48, 23.524], [4.316, 9.375, 16.028], [6.72, 2.158, 14.394], [3.188, 8.9, 18.52], [7.969, 0.802, 20.34], [7.98, 4.377, 23.947], [7.992, 6.041, 20.212], [9.734, 9.954, 22.138], [5.971, 8.82, 18.559], [6.334, 3.604, 17.936], [6.231, 4.701, 22.132], [2.589, 7.426, 19.813], [0.951, 8.823, 16.833], [4.483, 7.182, 23.891], [2.73, 7.231, 21.938], [9.742, 7.233, 21.939], [2.874, 0.891, 18.051], [7.98, 5.816, 22.42], [1.092, 0.832, 20.195], [2.728, 4.704, 22.136], [7.981, 0.566, 22.425], [4.484, 9.624, 23.949], [7.98, 9.626, 23.95], [0.984, 9.63, 23.955], [2.826, 2.297, 16.261], [3.614, 5.813, 14.33], [8.9, 7.519, 12.662], [9.112, 2.25, 15.151], [8.13, 5.672, 16.487], [3.66, 4.015, 15.764], [6.872, 7.548, 16.483], [8.649, 8.128, 15.276], [10.118, 6.944, 16.238], [4.472, 4.919, 17.686], [4.712, 1.439, 16.292], [7.019, 2.077, 16.564], [8.585, 2.432, 12.333], [2.721, 3.427, 18.108], [2.864, 7.91, 16.423], [4.712, 6.607, 16.122], [6.861, 10.176, 16.471], [9.244, 9.232, 13.676], [1.701, 6.607, 15.311], [5.59, 0.133, 14.59], [2.202, 1.506, 14.531]]}, "structure_after_r2SCAN": {"cell_angstrom": [10.5, 10.5, 29.0], "elements": "Si Si Si O O Si O Si O O O O O Si O Si O Si O O O Si O O Si O O O O O Si Si Si O Si Si O Si O O O O Si O Si O O O O O Si Si O O O Si Si O O O Si O O Si O O O O O O O O O O Hf O Hf Hf Hf O O Hf O O O O O O Hf Hf O Hf Hf O O Hf Hf O O Hf Hf Hf O O O Hf O Hf O Hf Hf O O O O O Hf O O Hf O O O O O O O O O O Hf O O O O O Hf O O Hf O O O Hf Gd O O O O Gd O Gd Gd O Gd O O In O O In O Gd O", "tags": "01111111100001010101110111110010001100111110011111000000000100001001011121112222112112211221212212122121211122121112112211112121121122212122222111111111111111111111", "positions_angstrom": [[6.223, 4.49, 6.414], [6.055, 4.506, 9.49], [8.253, 2.601, 10.622], [4.052, 2.789, 12.122], [0.057, 4.599, 16.287], [1.415, 5.6, 10.579], [1.073, 4.769, 9.253], [9.622, 7.273, 11.366], [8.538, 7.168, 10.158], [4.187, 0.811, 5.763], [7.568, 8.087, 5.865], [6.368, 3.982, 7.942], [7.666, 4.291, 5.666], [3.116, 9.281, 12.564], [9.73, 7.758, 7.346], [3.524, 1.378, 11.618], [4.166, 2.169, 7.958], [7.951, 2.091, 13.625], [9.373, 4.705, 7.6], [7.553, 0.5, 13.467], [4.108, 10.658, 12.599], [1.291, 0.837, 13.288], [4.89, 8.663, 6.218], [1.911, 1.294, 11.802], [9.812, 3.144, 16.234], [3.85, 8.076, 13.229], [0.405, 9.06, 19.347], [6.702, 9.065, 10.375], [3.679, 10.112, 8.057], [10.27, 10.38, 7.074], [7.27, 10.288, 9.371], [9.988, 9.17, 8.088], [6.169, 7.696, 6.674], [6.127, 0.39, 8.239], [7.001, 7.519, 9.755], [4.034, 4.334, 11.568], [9.416, 6.224, 5.317], [9.2, 7.764, 5.811], [9.52, 3.175, 9.784], [2.431, 4.818, 11.559], [1.874, 9.796, 13.501], [0.141, 8.518, 11.04], [1.501, 8.502, 10.146], [8.571, 9.499, 8.765], [10.389, 3.931, 8.613], [6.304, 6.06, 9.924], [7.839, 1.069, 10.204], [6.988, 3.552, 10.382], [2.051, 6.985, 10.033], [10.206, 0.685, 13.324], [9.216, 4.729, 5.97], [3.746, 9.859, 6.437], [6.428, 7.874, 8.298], [5.076, 3.48, 5.808], [2.205, 9.547, 5.896], [0.645, 10.102, 5.74], [0.906, 2.618, 6.071], [0.977, 9.071, 8.708], [0.717, 1.18, 5.269], [4.53, 4.27, 10.01], [3.995, 2.358, 6.337], [5.842, 6.102, 6.376], [2.51, 2.918, 5.945], [4.596, 0.791, 8.72], [4.267, 1.002, 10.249], [0.59, 2.769, 7.691], [10.373, 3.712, 5.394], [2.66, 9.253, 10.989], [10.183, 8.895, 5.045], [4.736, 5.254, 12.624], [8.683, 3.294, 17.458], [0.04, 5.923, 11.383], [9.348, 5.22, 21.86], [5.946, 1.461, 18.251], [7.592, 5.342, 18.141], [2.13, 6.68, 17.921], [0.599, 1.085, 22.153], [5.848, 8.994, 23.25], [2.344, 3.747, 23.252], [5.848, 10.468, 21.86], [7.681, 3.836, 19.691], [9.264, 2.467, 19.538], [5.848, 2.495, 21.667], [0.35, 3.788, 19.536], [7.621, 9.126, 20.025], [4.096, 2.45, 23.625], [0.598, 2.456, 23.625], [4.044, 1.334, 19.992], [5.811, 2.888, 19.644], [9.348, 3.749, 23.252], [2.349, 10.47, 21.866], [9.254, 7.897, 19.509], [5.845, 3.746, 23.252], [8.357, 8.578, 17.76], [0.598, 7.704, 23.626], [9.351, 8.998, 23.254], [4.299, 10.762, 17.651], [2.348, 2.498, 21.666], [9.304, 0.778, 18.239], [4.098, 1.084, 22.152], [4.096, 6.332, 22.145], [7.479, 10.4, 18.406], [5.851, 7.744, 21.663], [4.068, 7.054, 19.954], [7.594, 2.451, 23.623], [0.745, 10.62, 18.005], [5.995, 6.629, 18.08], [2.459, 2.626, 19.56], [7.599, 7.701, 23.619], [0.597, 6.337, 22.149], [5.978, 7.846, 19.65], [0.594, 4.898, 23.678], [9.509, 6.294, 18.122], [0.447, 2.047, 16.596], [4.089, 3.908, 19.679], [4.096, 4.892, 23.673], [0.73, 5.22, 18.255], [0.649, 6.552, 20.029], [9.354, 2.5, 21.668], [2.349, 8.996, 23.252], [4.148, 9.701, 15.924], [6.456, 2.528, 14.163], [2.802, 9.419, 18.361], [7.602, 1.298, 20.069], [7.596, 4.893, 23.674], [7.621, 6.536, 19.982], [9.35, 10.47, 21.865], [5.6, 9.301, 18.342], [5.964, 4.074, 17.785], [5.847, 5.217, 21.86], [2.2, 7.906, 19.543], [0.651, 9.308, 16.544], [4.099, 7.699, 23.618], [2.347, 7.747, 21.665], [9.359, 7.75, 21.666], [2.503, 1.354, 17.824], [7.597, 6.332, 22.147], [0.721, 1.317, 19.942], [2.345, 5.22, 21.863], [7.598, 1.082, 22.152], [4.1, 10.14, 23.677], [7.596, 10.142, 23.678], [0.6, 10.146, 23.682], [2.524, 2.672, 16.08], [3.327, 6.048, 14.116], [8.985, 7.616, 12.774], [8.844, 2.668, 14.956], [7.717, 6.019, 16.257], [3.383, 4.355, 15.594], [6.415, 7.959, 16.251], [8.193, 8.522, 15.071], [9.708, 7.217, 15.888], [4.078, 5.393, 17.561], [4.391, 1.796, 16.112], [6.675, 2.581, 16.367], [8.517, 2.681, 12.231], [2.289, 3.896, 17.876], [2.502, 8.377, 15.994], [4.307, 6.965, 15.919], [6.716, 10.686, 16.336], [9.008, 9.535, 13.511], [1.354, 7.015, 14.943], [5.424, 0.468, 14.472], [1.979, 1.832, 14.357]]}, "run_times": ["melt and quench of 2 cells with the learned potential PET-MAD, 64 runs (164 atoms): 2,525 to 8,018 s each on 4 vCPUs (AMD EPYC, Intel Xeon).", "r²SCAN relaxation in VASP, 128 runs (164 atoms): 1,011 to 12,956 s each on 16 vCPUs (AMD EPYC, Intel Xeon).", "HSE06 single point in VASP, 4 runs (164 atoms): 1,352 to 2,880 s each on 16 vCPUs (AMD EPYC)."]}